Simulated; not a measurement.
{"formula": "Ca2Ni4GeSi3", "space_group": "P-4m2", "property": "plasma frequency and Fermi velocity", "method": {"name": "r²SCAN", "program": "The DFT code and BoltzTraP2 26.3.1", "known_error": "In our tests on 28 metals, its plasma frequencies missed the measured ones by 13% in the median and were mostly too high, most of all in the magnets Fe and FeSn, at 1.7 and 2.6 times the measured."}, "notes": ["BoltzTraP2 interpolated the bands from 324 irreducible k-points. The sums over the Fermi surface are at 300 K, without spin–orbit coupling. The plasma frequency is Drude's, unscreened. All electrons are taken to have one mean free path λ, which isn't calculated. Correlations that make electrons heavier are left out."], "values": {"plasma_frequency_eV": 5.02, "rms_fermi_velocity_1e5_m_per_s": 5.57, "resistivity_times_mean_free_path_1e-16_ohm_m2": 11.2, "lowest_plasma_frequency_eV": 3.68, "highest_plasma_frequency_eV": 5.56, "resistivity_times_mean_free_path_along_best_axis_1e-16_ohm_m2": 8.66, "resistivity_times_mean_free_path_along_worst_axis_1e-16_ohm_m2": 26.8}, "structure": {"cell": {"a": 3.989, "c": 9.566}, "sites": [["Ca", "2g", 0, 0.5, 0.2485], ["Ni", "1a", 0, 0, 0], ["Ni", "1b", 0.5, 0.5, 0], ["Ni", "2g", 0, 0.5, 0.6322], ["Ge", "1c", 0.5, 0.5, 0.5], ["Si", "1d", 0, 0, 0.5], ["Si", "2g", 0, 0.5, 0.8778]], "relaxed_in": "r²SCAN", "starting_structure": "a calculated one from the Alexandria database"}, "ground_state": {"method": "r²SCAN", "program": "dft", "energy_above_hull_meV_per_atom": 39, "magnetic_order": "none"}, "notes_on_the_results": {"notes": ["The plasma frequency is 5.56 eV in the ab plane and 3.68 along c, with a root mean square of 5.02. On their own k-mesh, these sums have 0.47 states per eV and atom at the Fermi level.", "The resistivity times λ is 8.66 × 10⁻¹⁶ Ω m² in the ab plane and 26.8 along c, with a harmonic mean of 11.2."]}, "run_times": {"this_property": ["r²SCAN single point with band energies (10 atoms, 294 k-points, bands at 60 k-points): 21 s on 4 vCPUs (AMD EPYC).", "r²SCAN single point with band energies, 4 runs (10 atoms, 294 k-points): from 11 s (bands at 140 k-points) to 26 s (bands at 320 k-points) on 16 vCPUs (AMD EPYC), summing to 74 s.", "BoltzTraP2, band interpolation and Boltzmann transport, 3 runs (10 atoms): from 7 s (7 bands, 60 irreducible k-points) to 9 s (8 bands, 324 irreducible k-points) on 4 vCPUs (Intel Xeon), summing to 24 s.", "Together these used 23 vCPU-minutes."]}}